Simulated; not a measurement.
{"formula": "InGaS3", "space_group": "P1", "property": "Bader charges", "method": {"name": "r²SCAN+rVV10, with Bader's analysis of the density", "program": "our DFT code", "known_error": "In our tests on over 100 crystals, our DFT code's and VASP's mean charges of an element differed by 0.01 e in the median, and by about 0.3 e at most, in perchlorates, where our DFT code's match a calculation with all the electrons."}, "notes": ["Sites are numbered by element in the order of the structure's list, and are given only where an element's atoms differ by 0.05 e or more.", "A Bader charge is not an oxidation state: in a salt it's usually smaller, and in an alloy it also counts how the atoms share the space.", "Our own script averages the atoms' charges, and gives any maximum of the density on a bond between two like atoms of a non-metal or metalloid to those atoms."], "caution": "The crystal's structure or ground state is in some doubt; see the notes after the results.", "values": {"mean_charges_e": {"In": 1.4, "Ga": 1.31, "S": -0.9}, "charges_of_unlike_sites_e": {"In1": 1.45, "In2": 1.34, "In3": 1.45, "In4": 1.45, "In5": 1.34, "S1": -0.89, "S2": -1.0, "S3": -0.85, "S4": -0.99, "S5": -0.9, "S6": -0.91, "S7": -0.82, "S8": -0.84, "S9": -0.85, "S10": -0.85, "S11": -1.0, "S12": -0.89, "S13": -0.9, "S14": -0.91, "S15": -0.96}, "mean_basin_volumes_Å3": {"In": 16.3, "Ga": 12.7, "S": 28.3}}, "structure": {"cell": {"a": 6.621, "b": 6.616, "c": 15.142, "alpha": 82.13, "beta": 86.29, "gamma": 60.07}, "sites": [["In", "1a", 0, 0, 0], ["In", "1a", 0.0091, 0.5906, 0.264], ["In", "1a", 0.3469, 0.3472, 0.9921], ["In", "1a", 0.6628, 0.6847, 0.0001], ["In", "1a", 0.6723, 0.2617, 0.2645], ["Ga", "1a", 0.0199, 0.4212, 0.7505], ["Ga", "1a", 0.3372, 0.9304, 0.249], ["Ga", "1a", 0.3379, 0.7536, 0.6862], ["Ga", "1a", 0.6941, 0.8367, 0.556], ["Ga", "1a", 0.9822, 0.1927, 0.5559], ["S", "1a", -0.0007, 0.1048, 0.7134], ["S", "1a", 0.0096, 0.6334, 0.1009], ["S", "1a", 0.0376, 0.2099, 0.3242], ["S", "1a", 0.3306, 0.9848, 0.1016], ["S", "1a", 0.3356, 0.7121, 0.9119], ["S", "1a", 0.3377, 0.8529, 0.532], ["S", "1a", 0.3399, 0.6034, 0.3256], ["S", "1a", 0.3582, 0.4082, 0.7246], ["S", "1a", 0.6438, 0.9073, 0.3214], ["S", "1a", 0.6721, 0.0328, 0.9122], ["S", "1a", 0.6741, 0.3121, 0.101], ["S", "1a", 0.6777, 0.7643, 0.7134], ["S", "1a", 0.6825, 0.1749, 0.5033], ["S", "1a", 0.9959, 0.5193, 0.5048], ["S", "1a", 0.9999, 0.3695, 0.9123]], "relaxed_in": "r²SCAN+rVV10", "starting_structure": "a calculated one from the Alexandria database"}, "ground_state": {"method": "r²SCAN+rVV10", "program": "our DFT code", "energy_above_hull_meV_per_atom": 51, "magnetic_order": "none"}, "notes_on_the_results": {"notes": ["The remaining notes are on the crystal's structure and ground state.", "The crystal lies 51 meV per atom above another structure of this formula, one from the Materials Project in space group Cmc2_1.", "At its size, the gap in r²SCAN+rVV10 is typically 20 to 40% too narrow, by our tests, and can be under half the real one."]}, "run_times": {"this_property": ["Our DFT code, r²SCAN+rVV10 single point with Bader charges (25 atoms, 72 k-points): 51 s on 16 vCPUs (AMD EPYC)."]}}